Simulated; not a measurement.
{"formula": "Sr2Au6GaSi", "space_group": "R-3m", "property": "orbital make-up of the electronic states", "method": {"name": "r²SCAN, with Löwdin's projections of the states", "program": "our DFT code", "known_error": "In our tests on 61 crystals, our DFT code and VASP agreed within 0.05 eV on a centre and 1 point on a share nine times in ten, but another choice of orbitals often changes a share by 10 to 60% of itself, and typically moves a centre by 0.1 eV, or by 0.3 for an early metal's d and 0.7 for a metal's p."}, "notes": ["Our DFT code projects the states on free atoms' orbitals, made orthogonal by Löwdin's method, and our own script averages over energy, so counts and shares are approximate.", "A shell's centre is the mean energy of the middle 80% of its filled states, over all its element's atoms, and its marks are the means around their 10% and 90% points. Its count includes its share of the bonds, so a formally empty shell has one too.", "Energies are from the Fermi level, and states are counted down to −12 eV, or −17 for Ga 4s, Ga 4p and Si 3p. A shell may have gaps between its marks, so its centre is a mean and needn't be a level. Weight in a distant band can pull a mark far out, and the centre too.", "Densities of states are of both spins, and are converged to about 5%, except beside narrow peaks and in dips. Those at the Fermi level are averaged over about 0.1 eV, so beside a steep edge they take in its tail.", "The rest of the states lies in shells that aren't named, such as most elements' outer s, or in no orbital, as between the atoms. Most metals' empty p shells aren't projected on, so their neighbours' counts and shares take in part of that weight.", "The empty d shell of Sr is projected on for the shares, and not for the counts.", "The d shell of Sr is wide enough to take in part of the neighbours' states, so its weight at the Fermi level can be too high.", "These states are calculated without spin–orbit coupling, which would split Au 5d."], "values": {"filled_shells": {"Au 5d": {"electrons_per_atom": 9.7, "centre_eV": -4.96, "lower_mark_eV": -6.4, "upper_mark_eV": -3.6}, "Ga 4s": {"electrons_per_atom": 1.3, "centre_eV": -7.6, "lower_mark_eV": -9.4, "upper_mark_eV": -2.3}, "Ga 4p": {"electrons_per_atom": 3.0, "centre_eV": -3.4, "lower_mark_eV": -7.0, "upper_mark_eV": -0.6}, "Si 3p": {"electrons_per_atom": 3.4, "centre_eV": -4.44, "lower_mark_eV": -7.6, "upper_mark_eV": -0.9}}, "states_at_the_fermi_level_per_eV_per_atom": 0.3, "mean_states_per_eV_per_atom_in_ranges_from_the_fermi_level": {"−1.5 to 0 eV": 0.31, "−0.3 to 0 eV": 0.32, "0 to 0.3 eV": 0.29, "0 to 1.5 eV": 0.38}, "shares_at_the_fermi_level_percent": {"Sr 4d": 27, "Au 5d": 12, "Si 3p": 10, "Ga 4p": 9, "Ga 4s": 2, "the rest": 39}, "states_at_the_fermi_level_per_eV_per_atom_of_its_element": {"Sr 4d": 0.41, "Au 5d": 0.061, "Ga 4s": 0.069, "Ga 4p": 0.29, "Si 3p": 0.3}}, "structure": {"cell": {"a": 6.74, "c": 17.364}, "sites": [["Sr", "6c", 0, 0, 0.2833], ["Au", "18h", 0.144, 0.856, 0.1093], ["Ga", "3a", 0, 0, 0], ["Si", "3b", 0, 0, 0.5]], "relaxed_in": "r²SCAN", "starting_structure": "a calculated one from the Alexandria database"}, "ground_state": {"method": "r²SCAN", "program": "our DFT code", "energy_above_hull_meV_per_atom": 76, "magnetic_order": "none"}, "notes_on_the_results": {"notes": ["Within 1.5 eV of the Fermi level the density of states, per eV and atom and averaged over about 0.1 eV, is highest (0.47) at +0.95 eV. Within 1.5 eV of the Fermi level it is lowest (0.17) at the lower end of that range."]}, "run_times": {"this_property": ["Our DFT code, r²SCAN single point with density of states, 2 runs (10 atoms, 7×7×7 k-mesh, 12×12×12 k-mesh for the density of states): 24 s each on 16 vCPUs (AMD EPYC).", "Of these, the runs added for the analysis of the shells (methods run: r²SCAN) used 6.4 vCPU-minutes.", "Of these, the runs added for the analysis of the Fermi level (methods run: r²SCAN) used 6.4 vCPU-minutes.", "A calculation may also rest on runs that weren't added for it."]}}